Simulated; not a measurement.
{"material": "amorphous SiO₂/largely crystalline HfO₂ with an oxide layer of 50% Eu and 50% Nb", "family": "dipole layers between amorphous silica and largely crystalline hafnia", "design": {"dopant": "Eu", "codopant": "Nb", "share": 50}, "added_cations_1e14_per_cm2": {"Eu": 3.63, "Nb": 3.63}, "method": "Learned potentials made this structure. NEP89 quenched the two films, and PET-MAD relaxed them, and then, with every mass set to 25 u, melted the middle of the stack at 5000 K, held it at 3200 K for 4.5 ps, cooled it to 1400 K in 9 ps and then to 100 K, and relaxed it. r²SCAN in VASP at 420 eV (PAW, Γ point, dipole correction) then relaxed it for up to 12 steps, towards 0.12 eV/Å. Atoms tagged 0 stayed where the potentials put them, and those tagged 2 moved as one body. A threshold shift is the vacuum step of a blank, which is the same stack with a layer of HfO₂, less this stack's. The learned potential is poor for open 4f shells, so it melted Y in place of Eu, and only the DFT relaxation tells the two apart. There Eu is trivalent, with its 4f electrons held in the core, so their levels are left out of the gap. Our DFT code has no PAW file of Eu, Gd or Yb with 4f in the core, so VASP calculated these cells. The undoped ones are our DFT code's.", "check_against_measurements": "This method missed its check: for six elements, differences between mean shifts were 0.32 V off, where 0.25 was allowed and predicting no change gives 0.44. That supports a large change's direction, and not its size. The other quantities are unchecked. No measured shift was compared for Eu. No measured shift was compared for Nb.", "limits": "There is no silicon channel, gate metal or fixed charge, and the layer was put at the interface by hand. The potentials have no explicit long-range electrostatics. PET-MAD's energies favour large dipoles more than r²SCAN's do, so it probably exaggerates differences between layers. The slab's free faces can set its gap. The melt's height is fixed by an assumed volume for each oxide, which the added thickness mostly repeats.", "note": "This is one small glass. Its step scatters from glass to glass by 0.6 to 1.2 V, depending on the layer, so only the mean of many is a prediction. A state's shares are of its weight inside VASP's PAW spheres, and another division would give other shares.", "zero_of_the_shifts": "The blank only adds HfO₂ to HfO₂, which should shift nothing, yet its vacuum step lies 0.26 ± 0.05 V from that of the stack with no layer, for an unknown cause. So the zero of these shifts is unsure by about that much, and those from the blank were mostly more negative than the measured ones. This layer's mean shift is negative from the blank and positive from the stack with no layer, so the calculation doesn't show which way it moves a threshold.", "threshold_shift_of_all_cells_V": {"mean": -0.213, "standard_error": 0.067, "cells": 127, "mean_from_the_stack_with_no_layer": 0.052}, "r2SCAN": {"vacuum_step_hafnia_less_silica_eV": -2.398, "slab_gap_eV": 2.837, "highest_filled_state_shares": {"Si": 0.01, "O": 0.99, "Hf": 0.0, "Eu": 0.01, "Nb": 0.0}, "lowest_empty_state_shares": {"Si": 0.01, "O": 0.13, "Hf": 0.01, "Eu": 0.01, "Nb": 0.84}, "threshold_shift_V": 1.777, "largest_force_left_eV_per_angstrom": 0.267, "dopants": {"Eu": {"effective_coordination_number": 5.8, "oxygen_bond_angstrom": 2.312, "share_of_its_oxygens_on_Si": 0.5, "share_of_its_oxygens_on_Hf": 0.45}, "Nb": {"effective_coordination_number": 4.71, "oxygen_bond_angstrom": 1.95, "share_of_its_oxygens_on_Si": 0.42, "share_of_its_oxygens_on_Hf": 0.37}}, "Si_O_Si_bridges": 39, "oxygens_on_one_Si": 18, "O_O_bonds": 0}, "structure_from_the_learned_potentials": {"cell_angstrom": [10.5, 10.5, 30.0], "elements": "Si O O Si Si O O O O Si O O O Si O Si O Si O O O O Si O Si Si Si Si O O Si O O O Si Si Si Si O O O O Si O O O Si O O O O O O O O Si O O O O O O O O O Si O Si O Si O Si O O O Hf O O Hf O Hf Hf Hf O O Hf Hf O Hf O O O Hf O Hf O O O O O Hf Hf O O Hf O Hf O O O O O O Hf Hf O O Hf O O O O O Hf O Hf O O O Hf O Hf O O O Hf Hf O O Hf O O O O O Eu O O O O Nb Eu Nb O O Eu O O Nb Eu O O Nb O O O O O", "tags": "011110101110101011011100011100110011010010000101001111111101111000100001212211212121211222211211112122212211112111122122121122222212211212112121111111111111111111111111", "positions_angstrom": [[6.169, 8.598, 8.645], [1.081, 7.902, 13.955], [9.879, 3.081, 10.004], [9.235, 10.159, 11.326], [9.61, 4.594, 15.903], [3.147, 6.063, 6.885], [6.633, 4.66, 13.221], [7.966, 6.501, 6.142], [5.332, 8.213, 9.978], [5.815, 1.212, 15.784], [5.458, 4.523, 17.415], [3.481, 0.656, 8.305], [7.323, 6.626, 10.437], [1.668, 5.991, 7.576], [4.466, 9.176, 15.152], [1.436, 3.488, 6.276], [0.297, 10.162, 11.726], [1.471, 0.607, 12.26], [7.749, 8.847, 8.836], [2.827, 0.511, 11.384], [5.059, 1.282, 10.332], [2.094, 6.96, 11.534], [9.06, 3.06, 6.622], [9.16, 4.525, 7.266], [2.323, 1.757, 8.493], [0.234, 3.465, 11.362], [5.854, 7.165, 11.064], [1.115, 6.196, 10.487], [2.502, 4.258, 5.263], [5.231, 5.897, 5.485], [8.597, 7.616, 9.716], [9.74, 4.048, 12.459], [0.892, 1.212, 9.014], [1.892, 6.64, 9.055], [7.792, 10.5, 14.15], [10.268, 7.202, 14.608], [6.396, 6.218, 6.629], [3.35, 6.42, 12.376], [6.425, 4.864, 7.566], [9.197, 1.808, 7.655], [8.863, 0.708, 15.153], [5.918, 7.503, 7.485], [6.14, 3.351, 6.99], [2.119, 2.193, 6.94], [5.834, 2.175, 8.059], [2.926, 2.645, 9.75], [3.899, 4.96, 5.913], [3.796, 7.589, 13.431], [10.445, 3.09, 5.682], [4.702, 3.563, 6.24], [3.822, 2.734, 12.353], [9.832, 3.006, 16.074], [1.278, 4.603, 10.822], [0.971, 2.168, 12.058], [4.663, 6.124, 11.405], [3.679, 1.845, 10.995], [6.32, 0.718, 14.307], [9.024, 0.656, 10.06], [7.493, 2.953, 6.107], [2.19, 2.932, 14.667], [8.918, 8.642, 10.944], [10.026, 6.518, 10.685], [6.606, 0.464, 17.07], [9.209, 6.753, 8.473], [0.376, 6.528, 6.655], [5.028, 0.92, 8.724], [8.317, 0.046, 12.62], [9.854, 1.72, 9.138], [5.696, 10.062, 8.224], [9.309, 6.097, 7.025], [1.32, 4.409, 7.636], [3.277, 3.572, 13.651], [7.411, 10.193, 22.919], [7.242, 5.591, 19.202], [2.157, 2.458, 24.685], [5.661, 3.829, 23.209], [4.5, 3.826, 14.745], [4.425, 0.83, 19.332], [3.913, 6.413, 24.312], [7.127, 0.524, 19.834], [2.16, 3.828, 23.212], [5.71, 9.822, 19.007], [9.16, 9.079, 23.212], [5.642, 8.888, 20.945], [5.663, 5.267, 24.736], [7.594, 2.277, 20.559], [0.537, 7.7, 20.616], [7.409, 7.667, 22.728], [0.413, 6.414, 24.312], [0.408, 7.666, 22.728], [9.16, 7.709, 24.685], [5.578, 6.31, 20.82], [9.022, 9.957, 19.392], [5.662, 0.018, 24.735], [1.012, 6.512, 16.977], [1.886, 1.712, 17.395], [0.806, 6.523, 18.942], [0.42, 3.754, 19.295], [2.158, 7.708, 24.687], [1.995, 1.138, 20.317], [2.16, 9.078, 23.213], [7.412, 6.414, 24.311], [3.905, 7.666, 22.729], [4.29, 1.315, 16.101], [0.411, 1.165, 24.31], [0.41, 10.192, 22.922], [0.447, 2.32, 20.672], [2.186, 6.332, 20.939], [9.529, 0.588, 17.827], [0.215, 5.542, 15.105], [0.407, 2.416, 22.726], [2.582, 7.391, 16.124], [6.672, 2.673, 15.848], [9.156, 4.828, 19.261], [7.383, 7.292, 20.597], [9.16, 0.017, 24.735], [3.904, 2.416, 22.726], [2.134, 4.932, 19.461], [0.412, 4.943, 22.922], [2.161, 0.016, 24.736], [2.188, 3.574, 21.137], [5.658, 2.459, 24.681], [2.227, 8.845, 21.102], [3.867, 7.575, 20.576], [2.163, 5.266, 24.737], [3.911, 1.165, 24.31], [9.158, 2.459, 24.681], [3.911, 4.942, 22.922], [5.658, 7.709, 24.683], [9.161, 3.83, 23.21], [5.742, 3.333, 20.741], [7.411, 1.166, 24.308], [3.91, 10.192, 22.922], [7.462, 8.569, 18.99], [3.901, 6.069, 19.06], [5.66, 9.08, 23.211], [3.744, 2.176, 20.589], [7.406, 2.418, 22.725], [3.733, 3.539, 19.122], [8.327, 1.794, 16.924], [9.162, 5.268, 24.735], [9.253, 6.359, 20.568], [7.412, 4.945, 22.92], [9.123, 8.791, 21.116], [8.137, 4.848, 15.361], [3.386, 3.178, 16.755], [8.073, 3.017, 18.696], [9.092, 3.625, 21.088], [0.38, 9.162, 19.18], [10.156, 7.764, 16.113], [2.516, 8.798, 14.912], [0.878, 1.303, 15.524], [5.703, 8.048, 14.304], [9.67, 5.29, 17.372], [1.796, 0.147, 13.792], [8.497, 5.684, 12.233], [7.311, 8.991, 14.639], [2.06, 4.85, 17.376], [6.295, 4.562, 14.956], [2.264, 10.334, 18.457], [9.038, 7.079, 13.658], [1.777, 9.838, 16.261], [5.395, 4.888, 19.19], [5.814, 6.45, 15.233], [6.305, 7.786, 12.49], [2.923, 5.064, 13.144], [3.986, 8.767, 18.858], [9.401, 1.072, 20.618]]}, "structure_after_r2SCAN": {"cell_angstrom": [10.5, 10.5, 30.0], "elements": "Si O O Si Si O O O O Si O O O Si O Si O Si O O O O Si O Si Si Si Si O O Si O O O Si Si Si Si O O O O Si O O O Si O O O O O O O O Si O O O O O O O O O Si O Si O Si O Si O O O Hf O O Hf O Hf Hf Hf O O Hf Hf O Hf O O O Hf O Hf O O O O O Hf Hf O O Hf O Hf O O O O O O Hf Hf O O Hf O O O O O Hf O Hf O O O Hf O Hf O O O Hf Hf O O Hf O O O O O Eu O O O O Nb Eu Nb O O Eu O O Nb Eu O O Nb O O O O O", "tags": "011110101110101011011100011100110011010010000101001111111101111000100001212211212121211222211211112122212211112111122122121122222212211212112121111111111111111111111111", "positions_angstrom": [[6.169, 8.598, 8.645], [1.502, 8.202, 13.814], [9.896, 3.088, 10.01], [9.265, 10.221, 11.346], [10.025, 5.065, 15.862], [3.147, 6.063, 6.885], [6.906, 5.03, 13.293], [7.966, 6.501, 6.142], [5.405, 8.215, 10.018], [6.262, 1.562, 16.025], [6.411, 5.218, 17.379], [3.481, 0.656, 8.305], [7.449, 6.627, 10.415], [1.668, 5.991, 7.576], [4.748, 9.728, 14.732], [1.436, 3.488, 6.276], [0.334, 10.234, 11.746], [1.462, 0.752, 12.256], [7.749, 8.847, 8.836], [2.843, 0.664, 11.425], [5.074, 1.299, 10.327], [2.281, 6.976, 11.519], [9.06, 3.06, 6.622], [9.16, 4.525, 7.266], [2.323, 1.757, 8.493], [0.198, 3.566, 11.364], [6.019, 7.168, 11.06], [1.232, 6.252, 10.51], [2.502, 4.258, 5.263], [5.231, 5.897, 5.485], [8.648, 7.671, 9.692], [9.74, 4.22, 12.451], [0.892, 1.212, 9.014], [1.892, 6.64, 9.055], [8.033, 10.88, 14.196], [10.7, 7.651, 14.586], [6.396, 6.218, 6.629], [3.552, 6.554, 12.397], [6.425, 4.864, 7.566], [9.197, 1.808, 7.655], [9.158, 1.118, 15.113], [5.918, 7.503, 7.485], [6.14, 3.351, 6.99], [2.119, 2.193, 6.94], [5.834, 2.175, 8.059], [2.947, 2.693, 9.714], [3.899, 4.96, 5.913], [4.066, 7.797, 13.337], [10.445, 3.09, 5.682], [4.702, 3.563, 6.24], [3.978, 2.899, 12.285], [10.199, 3.467, 16.011], [1.303, 4.658, 10.854], [0.927, 2.284, 12.104], [4.85, 6.139, 11.456], [3.731, 1.953, 10.974], [6.613, 1.178, 14.486], [9.034, 0.649, 10.04], [7.493, 2.953, 6.107], [2.598, 3.096, 14.713], [8.896, 8.7, 10.978], [10.183, 6.705, 10.682], [7.234, 0.813, 17.166], [9.209, 6.753, 8.473], [0.376, 6.528, 6.655], [5.028, 0.92, 8.724], [8.408, 0.279, 12.622], [9.854, 1.72, 9.138], [5.696, 10.062, 8.224], [9.309, 6.097, 7.025], [1.32, 4.409, 7.636], [3.633, 3.737, 13.644], [8.369, 10.85, 22.861], [8.203, 6.214, 19.266], [3.116, 3.115, 24.627], [6.62, 4.486, 23.152], [4.931, 3.932, 14.694], [5.437, 1.396, 19.491], [4.871, 7.07, 24.254], [8.11, 1.142, 19.752], [3.119, 4.485, 23.154], [6.663, 10.407, 19.016], [10.119, 9.736, 23.154], [6.605, 9.494, 20.96], [6.622, 5.925, 24.678], [8.551, 2.877, 20.516], [1.426, 8.329, 20.564], [8.368, 8.324, 22.67], [1.371, 7.072, 24.254], [1.366, 8.324, 22.67], [10.119, 8.366, 24.627], [6.479, 6.946, 20.789], [9.957, 10.555, 19.316], [6.621, 0.675, 24.677], [1.554, 6.955, 16.924], [2.274, 2.225, 17.502], [1.401, 6.969, 18.927], [1.336, 4.354, 19.268], [3.116, 8.365, 24.629], [2.977, 1.791, 20.28], [3.118, 9.736, 23.156], [8.371, 7.071, 24.254], [4.864, 8.324, 22.671], [4.802, 1.501, 16.642], [1.369, 1.822, 24.252], [1.369, 10.849, 22.864], [1.429, 2.934, 20.617], [3.053, 7.012, 20.79], [10.143, 1.06, 17.603], [0.636, 5.989, 15.046], [1.365, 3.073, 22.668], [3.082, 7.84, 16.068], [7.024, 3.065, 16.103], [10.127, 5.507, 19.331], [8.293, 7.913, 20.6], [10.119, 0.674, 24.678], [4.863, 3.073, 22.668], [3.039, 5.558, 19.388], [1.371, 5.6, 22.865], [3.12, 0.674, 24.678], [3.133, 4.257, 21.092], [6.617, 3.116, 24.623], [3.153, 9.478, 21.052], [4.789, 8.2, 20.534], [3.122, 5.923, 24.679], [4.87, 1.822, 24.252], [10.116, 3.116, 24.623], [4.87, 5.6, 22.864], [6.617, 8.366, 24.626], [10.12, 4.487, 23.152], [6.673, 3.952, 20.71], [8.37, 1.823, 24.25], [4.869, 10.849, 22.864], [8.415, 9.161, 19.004], [4.792, 6.663, 19.041], [6.619, 9.737, 23.153], [4.696, 2.825, 20.553], [8.365, 3.076, 22.667], [4.601, 4.109, 19.023], [8.807, 2.327, 17.001], [10.12, 5.925, 24.678], [10.149, 7.005, 20.69], [8.37, 5.602, 22.862], [10.096, 9.474, 21.082], [8.54, 5.328, 15.344], [3.773, 3.55, 16.729], [8.878, 3.615, 18.675], [10.026, 4.251, 21.044], [1.287, 9.717, 19.083], [10.747, 8.264, 16.084], [2.854, 9.232, 14.799], [1.125, 1.583, 15.62], [5.944, 8.338, 14.185], [10.291, 5.72, 17.329], [1.846, 0.381, 13.799], [8.757, 6.113, 12.384], [7.495, 9.362, 14.628], [2.827, 5.466, 17.351], [6.645, 4.938, 15.053], [3.23, 10.901, 18.335], [9.382, 7.616, 13.764], [2.381, 10.317, 16.272], [6.332, 5.5, 19.164], [6.008, 6.8, 15.255], [6.605, 7.829, 12.442], [3.192, 5.242, 13.266], [4.99, 9.316, 18.828], [10.382, 1.725, 20.449]]}, "run_times": ["melt and quench of 2 cells with the learned potential PET-MAD, 64 runs (168 atoms): 2,501 to 6,194 s each on 4 vCPUs (AMD EPYC, Intel Xeon).", "r²SCAN relaxation in VASP, 128 runs (168 atoms): 1,434 to 18,487 s each on 16 vCPUs (AMD EPYC, Intel Xeon).", "HSE06 single point in VASP, 4 runs (168 atoms): 1,682 to 2,807 s each on 16 vCPUs (AMD EPYC, Intel Xeon)."]}